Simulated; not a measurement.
{"formula": "Ca3Al2Si3O12", "space_group": "Ia-3d", "property": "point defect", "of": {"defect": "Ti on Al's site"}, "method": {"name": "r²SCAN supercell at one k-point, searched from several starting structures in PBEsol, relaxed in VASP, given its energies by single points in our DFT code, corrected for its size, and set against HSE06's band edges", "program": "VASP 6.6.1 for the supercells' structures, with our DFT code for their energies, our DFT code for the band edges and the permittivity, and pydefect 0.10.1 for the correction", "known_error": "Twenty-nine levels of Ti to Cu, nearly all in tetrahedral semiconductors, were 0.2 eV from measured ones on average, but both in gaps of over 3.5 eV were 0.8 too high; formation energies were 0.5 eV off for Schottky and Frenkel pairs, nearly all in halides, and a like calculation of neutral oxygen vacancies was 0.8 eV off. All those tests but the oxygen vacancies' had VASP's energies for the supercells, and not our DFT code's. The cells weren't relaxed again in our DFT code, which would usually change the energies only slightly. A capture's relaxation and emission peak are more sensitive to that."}, "notes": ["Where Ti has a partly filled d or f shell, its levels are less sure, since r²SCAN misplaces such a shell.", "Each charge's spin was chosen at a k-point that splits degenerate levels, and in PBEsol unless another came close there, so a higher one may be the true one. Only the nearest neighbours are listed, so longer bonds may be left out. HSE06 often makes so wide a gap too narrow, by a few tenths of an eV or, in the widest, by over 2 eV, so levels may lie further from one edge or both than is given, and one just inside the true gap may be missed. The edges' error also passes into the formation energies of charged states, and of those with a shallow or localised carrier.", "The remaining notes are on the crystal's structure and ground state.", "The gap in r²SCAN is typically 20 to 30% too narrow, by our tests."], "caution": "Some of these results are doubtful; see the notes after them.", "structure": {"cell": {"a": 11.846}, "sites": [["Ca", "24c", 0.125, 0, 0.25], ["Al", "16a", 0, 0, 0], ["Si", "24d", 0.375, 0, 0.25], ["O", "96h", 0.0383, 0.0451, 0.6512]], "relaxed_in": "r²SCAN", "starting_structure": "a measured one from the Crystallography Open Database"}, "values": {"host_band_gap_eV": 7.07, "stable_charges": [1, 0, -1], "transition_levels": [{"charges": "+1/0", "above_valence_band_eV": 4.07, "below_conduction_band_eV": 3.0}, {"charges": "0/-1", "above_valence_band_eV": 6.17, "below_conduction_band_eV": 0.9}], "formation_energy_with_fermi_level_at_valence_band_top_eV": {"+1": -3.93, "0": 0.14, "-1": 6.31, "-2": 13.85}, "formation_energy_with_fermi_level_in_mid_gap_eV": -0.4, "growth_for_these_energies": {"favours_the_defect": "most", "chemical_potentials_from_elements_at_0_K_eV": {"Ti": -1.97, "Al": -2.37}, "in_equilibrium_with": ["solid Ca₃Ti₂Si₃O₁₂ from the Materials Project"]}, "unpaired_electrons": {"+1": 0, "0": 1, "-1": 2}, "capture_of_a_carrier": {"charge_before": 0, "captures": "hole", "zero_phonon_line_eV": 4.07, "relaxation_energy_eV": 1.02, "mean_phonon_energy_meV": 96, "huang_rhys_factor": 10.6, "classical_barrier_to_nonradiative_capture_eV": 2.27, "emission_peak_if_radiative_eV": 3.04, "emission_width_at_300_K_eV": 0.76}}, "ground_state": {"method": "r²SCAN", "program": "our DFT code", "energy_above_hull_meV_per_atom": 0, "magnetic_order": "none"}, "notes_on_the_results": {"notes": ["Charges from +1 to −3 were calculated, in a supercell of 80 atoms whose images lie 10.3 Å apart. There, at one mean-value k-point, away from Γ, VASP relaxed 19 defect structures with PBEsol, and then, with r²SCAN, the best at each charge that the defect held. A relaxation stops, often at its first step in the second functional, once it is predicted to gain under 4 meV more in the first or 8 meV in the second, and that gain is counted. One that runs out of steps may have up to 50 meV left. The size correction (after Kumagai and Oba) uses a static permittivity of 8.6.", "Aligned by the mean electrostatic potential, HSE06's valence-band top lies 0.86 eV below r²SCAN's, and its conduction-band bottom 0.33 eV above r²SCAN's, whose gap is 5.87 eV with the supercell's settings. Unless it is said below, a deep level stays put while those edges move, so its depth changes by that edge's shift.", "The formation energies and levels are from single points in our DFT code with r²SCAN, at the same k-point, on the structures that VASP relaxed: the perfect cell's and the defect's at charges of +1, 0, −1, −2 and −3. The elements' energies are our DFT code's too, as the chemical potentials are. The structures, the spins, the orbitals that decide which states count and the relaxation that follows a capture are VASP's. So are r²SCAN's own gap and band edges above, and the energy by which the perfect crystal traps a carrier, which therefore compares only roughly with the energies here.", "At a charge of +1, it has 6 O at 1.96 Å, where Al had 6 O at 1.92 Å. At a charge of 0, with one unpaired electron and 96% of the atoms' spin on one Ti, it has 6 O at 2.03 Å, where Al had 6 O at 1.92 Å. At a charge of −1, with two unpaired electrons and 92% of the atoms' spin on one Ti, it has 6 O at 2.09 to 2.12 Å, where Al had 6 O at 1.92 Å.", "At a charge of 0 the defect can capture a hole from the valence-band top, which frees 4.07 eV. The atoms then move, by 1.2 amu^½ Å in mass-weighted distance, and give 1.02 eV to phonons, so the emission peaks at 3.04 eV. Of that relaxation, 0.43 eV is the correction for the cell's size, mostly for the ions' polarisation beyond it. The motion and its forces are only those within the cell. By the forces that set off that motion, the phonons' mean energy is 96 meV, and so the Huang–Rhys factor is 11. That makes the band 0.74 eV wide at half its height in the cold, and 0.76 eV at 300 K. The two states' parabolas cross 2.3 eV up, which is the classical barrier to capture without light. Any error in HSE06's gap passes into these energies. Stiff modes rule the phonons' mean energy, so the Huang–Rhys factor is a lower bound. This isn't the light of a transition within Ti's own d or f shells, which wasn't calculated. The hole is taken from its band's edge, though by this method it first traps itself in this crystal, by 0.77 eV, which would lower the zero-phonon line by as much. In our tests in GaN, this method's emission peaks were 0.15 to 0.9 eV too low.", "With the Fermi level at the valence-band top, the formation energy is 21.84 eV at a charge of −3. By these runs that charge is never stable, and in a larger cell the defect may not keep it.", "O₂ is taken as no richer than at 1000 K and 1 bar, and all else is at 0 K. With the Fermi level less than 3.93 eV above the valence-band top, or less than 0.76 eV below the conduction-band bottom, its energy is below zero, so it would form until it had pushed the Fermi level back."]}, "run_times": {"this_property": ["Our DFT code, r²SCAN single point (80 atoms, 3×3×3 k-mesh): 8 s on 16 vCPUs (AMD EPYC).", "Our DFT code, HSE06 single point (80 atoms, 2×2×2 k-mesh): 2.9 min on 16 vCPUs (AMD EPYC).", "Our DFT code, r²SCAN single point with band energies (80 atoms, 3×3×3 k-mesh, bands at 4 k-points): 12 s on 16 vCPUs (AMD EPYC).", "Our DFT code, r²SCAN DFPT Γ-point phonons, permittivity and Born charges with their ground state (80 atoms, 3×3×3 k-mesh, further k-points of its own for the field's response): 9.0 min on 16 vCPUs (Intel Xeon).", "pydefect, finite-size charge corrections, 25 runs: 2 to 3 s each on 4 vCPUs (AMD EPYC), summing to 63 s.", "Our DFT code, r²SCAN single point, 6 runs (80 atoms, 1 k-point): from 24 s (charged cell) to 52 s (spin-polarised, charged cell) on 4 vCPUs (Intel Xeon), summing to 4.0 min.", "Its runs, timed or not, include those on the perfect crystal, and any on an element, but not those behind its hull of competing phases."]}}